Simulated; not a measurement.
{"formula": "SrAuIn", "space_group": "Pnma", "property": "Mössbauer parameters", "of": {"nucleus": "197Au"}, "method": {"name": "r²SCAN", "program": "dft", "known_error": "Those of linear gold(I) were 11 to 38% too small, and those of square-planar gold(III) up to 1.9 mm/s off, most of all where the measured one is near zero."}, "notes": ["Spin–orbit coupling is left out, which can move the gradients at and beside Au and In. In our tests it moved some heavy elements' by next to nothing, and Bi's in Bi₂Se₃ by over half.", "The line was fitted to shifts from −1.47 to +2.45 mm/s, so one outside that range may be further off."], "values": {"sites": {"Au": {"isomer_shift_mm_per_s": null, "quadrupole_splitting_mm_per_s": 2.51, "Vzz_1e21_V_per_m2": 23.6, "asymmetry": 0.04, "Vzz_axis": "at 72° to its shortest bond (to In)"}}}, "structure": {"cell": {"a": 7.728, "b": 4.798, "c": 8.504}, "sites": [["Sr", "4c", 0.0256, 0.25, 0.1831], ["Au", "4c", 0.2834, 0.25, 0.884], ["In", "4c", 0.1548, 0.25, 0.5663]], "relaxed_in": "r²SCAN", "starting_structure": "a calculated one from the Materials Project"}, "ground_state": {"method": "r²SCAN", "program": "dft", "energy_above_hull_meV_per_atom": 0, "magnetic_order": "none"}, "notes_on_the_results": {"notes": ["The parameters are for atoms at rest. Velocities are for the γ ray of 77.3 keV. The splitting has the sign of eQVzz, for the ground level's tabulated quadrupole moment Q of +547 mb (Stone, IAEA, INDC(NDS)-0833, 2021).", "At Au the isomer shift comes out as +4.66 mm/s.", "By Löwdin's projections in the DFT code, Au's d orbitals hold 9.64 electrons, and dxy + dx²−y² − (dxz + dyz)/2 − dz² is −0.01, with z along the axis of Vzz. These counts move charge from anions to cations, so they compare only between sites with like neighbours, and to about 0.03 electron. A positive imbalance makes Vzz more positive, but uneven p orbitals, which aren't counted, often outweigh it.", "The isomer shift is against a source in Pt, from the density at the nucleus by a straight line that is fitted to the measured shifts of 12 sites. It misses those by nearly a fifth of their range, so the shift isn't given as a value."]}, "run_times": {"this_property": ["r²SCAN single point with electric field gradients (12 atoms, 600 k-points): 2.9 min on 4 vCPUs (Intel Xeon).", "r²SCAN single point with electric field gradients on a coarser k-mesh as a check (12 atoms, 300 k-points): 42 s on 4 vCPUs (Intel Xeon).", "r²SCAN single point (12 atoms, 300 k-points): 12 s on 16 vCPUs (AMD EPYC).", "Together these used 18 vCPU-minutes."]}}